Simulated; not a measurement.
{"formula": "BaGa2Ge2O8", "space_group": "P2_1/c", "property": "the electronic and static permittivities, Born charges and optical vibrations at Γ", "method": {"name": "the dielectric response, starting from the crystal as relaxed in r²SCAN+rVV10", "program": "our DFT code", "run_in": "r²SCAN+rVV10", "as_run": ["Our DFT code calculated the response to a field by perturbation theory in r²SCAN, and the vibrations at Γ from displacements in r²SCAN+rVV10, for the relaxed crystal."], "by_quantity": ["birefringence: r²SCAN, of the electrons alone, at long wavelengths; in size", "electronic permittivity: r²SCAN", "refractive index: r²SCAN, of the electrons alone, at long wavelengths"], "in_general": "Perturbation theory gives the electronic permittivity and, except in most magnets, the Born charges. Where it can't take the ground state's functional, another stands in. Harmonic vibrations give the ions' part. Against measurements, r²SCAN's electronic permittivity was typically 5% off (HSE06's 2%), at worst 31% high or 66% low, and the top frequency 3%. Across 120 crystals, r²SCAN's static permittivity was typically 4% off below 20, and 21% above. Our DFT code gives the electrons' response and force constants. A repeat uses VASP. Our own scripts take slopes where runs give only forces or Berry phases, impose symmetry and sum rules, find the modes, and apply Gonze and Lee's formulas."}, "notes": ["Our DFT code calculated the response to a field by perturbation theory in r²SCAN, and the vibrations at Γ from displacements in r²SCAN+rVV10, for the relaxed crystal."], "values": {"electronic_permittivity": "2.91 (in r²SCAN)", "static_permittivity": 7.1, "refractive_index": "1.707 (in r²SCAN)", "birefringence": "0.023 (in r²SCAN)", "lowest_optical_vibration_at_Γ_in_cm⁻¹": 54, "highest_vibration_at_Γ_without_the_longitudinal_shift_in_cm⁻¹": 883, "highest_vibration_at_Γ_with_the_longitudinal_shift_in_cm⁻¹": 895}, "structure": {"cell": {"a": 8.829, "b": 9.895, "c": 9.198, "beta": 90.21}, "sites": [["Ba", "4e", 0.2502, 0.0912, 0.1171], ["Ga", "4e", 0.0745, 0.6933, 0.0581], ["Ga", "4e", 0.4307, 0.0783, 0.734], ["Ge", "4e", 0.0643, 0.0821, 0.7398], ["Ge", "4e", 0.4364, 0.6973, 0.0614], ["O", "4e", -0.0027, 0.0816, 0.2976], ["O", "4e", 0.0622, 0.6312, 0.6228], ["O", "4e", 0.0661, 0.1877, 0.589], ["O", "4e", 0.2441, 0.0937, 0.821], ["O", "4e", 0.2615, 0.6453, -0.0049], ["O", "4e", 0.4256, 0.1856, 0.574], ["O", "4e", 0.4395, 0.6335, 0.6193], ["O", "4e", 0.5025, 0.0942, 0.2939]], "relaxed_in": "r²SCAN+rVV10", "starting_structure": "a measured one from the Crystallography Open Database"}, "notes_on_the_results": {"notes": ["Electronic permittivity ε∞, with the ions held: 2.94 along b, and from 2.86 to 2.93 in the plane of a and c, with a mean of 2.91. Well below the gap and above the vibrations, the mean gives a refractive index of 1.707, and the birefringence is 0.023.", "Born charges in e, as means over directions, with their range over an element's sites: Ba +2.73, Ga +2.75 to +2.80, Ge +3.12 to +3.17, O −1.86 to −1.71.", "Static permittivity, with the ions free and the cell held: 7.13 along b, and from 7.06 to 7.11 in the plane of a and c, with a mean of 7.10. Of the 4.19 that the ions add to the mean, 0.27 comes from the vibration at 107 cm⁻¹ (kinetic energy 52% Ba, 18% Ge, 16% O and 14% Ga). The lowest vibration that adds 0.1 or more is at 54 cm⁻¹ (39% O, 29% Ge and 28% Ga), and adds 0.17. The polar vibrations' mean frequency, weighted by what each adds and taken over inverse squares, is 138 cm⁻¹.", "Optical vibrations at Γ, without the longitudinal shift, run from 54 to 883 cm⁻¹, and number 153. The lowest one's kinetic energy is 39% O, 29% Ge and 28% Ga, and the highest one's 90% O. With the field that a long polar wave brings, the highest frequency in any direction is 895 cm⁻¹."]}, "run_times": {"this_calculation": ["Our DFT code, r²SCAN+rVV10 finite-difference Γ-point phonons with their ground state (52 atoms, 16 k-points): 26 min on 16 vCPUs (Intel Xeon).", "Our DFT code, r²SCAN DFPT permittivity and Born charges with their ground state (52 atoms, 16 k-points, further k-points of its own for the field's response): 2.1 min on 16 vCPUs (Intel Xeon).", "Together these used 7.4 vCPU-hours."]}}